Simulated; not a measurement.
{"formula": "CaZrO3", "space_group": "Pnma", "property": "point defect", "of": {"defect": "Cl on O's site", "site": ["O", "4c", 0.4583, 0.25, 0.6078]}, "method": {"name": "HSE06 supercell at one k-point, with the atoms relaxed from where r²SCAN left them after a search in PBEsol, and corrected for its size, with r²SCAN's changes of energy in a larger supercell of 200 atoms", "program": "VASP 6.6.1, with our DFT code for the band gap and the permittivities, and pydefect 0.10.1 for the correction", "known_error": "Twenty donors' levels were 0.13 eV from measured ones on average, but the eight deeper than 0.1 eV were 0.3 off and the worst 1.2; those tests had no larger supercell and no relaxation in the hybrid."}, "notes": ["Only the nearest neighbours are listed, so longer bonds may be left out. An element's sites are numbered in the order in which the structure lists them.", "The remaining notes are on the crystal's structure and ground state.", "The gap in r²SCAN is typically 20 to 30% too narrow, by our tests."], "caution": "Some of these results are doubtful; see the notes after them.", "values": {"host_band_gap_eV": 5.66, "stable_charges": [1, 0], "further_charges_may_be_stable": true, "transition_levels": [{"charges": "+1/0", "above_valence_band_eV": 5.66, "below_conduction_band_eV": 0.0, "kind": "shallow donor"}]}, "structure": {"cell": {"a": 5.771, "b": 8.013, "c": 5.579}, "sites": [["Ca", "4c", 0.0516, 0.25, 0.4862], ["Zr", "4a", 0, 0, 0], ["O", "4c", 0.4583, 0.25, 0.6078], ["O", "8d", 0.2002, 0.5573, 0.6975]], "relaxed_in": "r²SCAN", "starting_structure": "a measured one from the Crystallography Open Database"}, "ground_state": {"method": "r²SCAN", "program": "our DFT code", "energy_above_hull_meV_per_atom": 0, "magnetic_order": "none"}, "notes_on_the_results": {"notes": ["Charges from +1 to −1 were calculated, in a supercell of 80 atoms whose images lie 11.2 Å apart. There, at one mean-value k-point, away from Γ, VASP relaxed 20 defect structures with PBEsol, and then, with r²SCAN, the best at each charge that the defect held. A relaxation stops, often at its first step in the second functional, once it is predicted to gain under 4 meV more in the first or 8 meV in the second, and that gain is counted. One that runs out of steps may have up to 50 meV left. The size correction (after Kumagai and Oba) uses a static permittivity of 29 to 53 by axis. Each of two sites of O had its own search through the charges. The numbers here are for the site O1, on which the defect costs least in r²SCAN, to within 0.05 eV, at a charge of 0.", "VASP then relaxed the perfect cell and two of the defect's structures in HSE06, on the same lattice. The perfect cell's atoms moved by up to 0.01 Å, which gained 0.03 eV, and the defect's structures were given the same moves beforehand. The valence-band top is the perfect cell's highest level, moved by r²SCAN's step from its k-point to the true top. The gap of 5.66 eV is HSE06's by our DFT code on r²SCAN's structure, plus the 0.02 eV by which relaxing widened it at the cell's k-point.", "With r²SCAN, VASP also relaxed the states that are stable or nearly so in a larger supercell, of 200 atoms whose images lie 14.9 Å apart, and corrected them likewise. That changed their energies by −0.09 eV at +1 and −0.12 eV at 0. HSE06 wasn't run in that cell, and its energies at those charges are given the same changes.", "As the Fermi level rises through the gap, the defect's charge goes from +1 to 0. (+1/0) is shallow: no deeper state of its electron was found, and a hydrogen-like model with a calculated band mass of 0.87 free-electron masses binds it by under 0.01 eV. No negative state was found to be stable in the gap (but no starting structure put a second electron into the first one's distortion).", "Counting from the valence-band top, the study from r²SCAN's energies, in HSE06's gap of 5.64 eV on r²SCAN's structure, has (+1/0) at 5.41 eV. That study's energy at a charge of 0 isn't plain r²SCAN's, whose self-interaction tends to spread a carrier. The trapped electron's energy is taken from its orbital, as calculated in the same structure without that carrier.", "At a charge of +1, it has 2 Zr at 2.51 Å, 2 Ca at 2.53 to 2.73 Å and 4 O at 2.96 to 3.05 Å, where O had 2 Zr at 2.10 Å, 2 Ca at 2.33 to 2.45 Å and 4 O at 2.92 to 3.03 Å, and lies 0.3 Å off the site.", "The defect's own relaxation in HSE06 gained 0.01 eV at +1 and 0.01 eV at 0.", "At a charge of −1 the extra electrons spread widely from each of the search's usual starting structures that settled in PBEsol, whose conduction band lies too low. So four distorted starting structures were relaxed again at a k-point where that band lies 0.20 eV higher. None gave a settled structure with those electrons localised in the gap. A DX centre isn't ruled out.", "The levels on the other site are only for information, and are from r²SCAN's energies in the first supercell, counted from HSE06's valence-band top. On O2 it costs 0.08 eV more in mid-gap, and has (+1/0) at 5.36 eV.", "A shallow level's depth isn't the hybrid's own, since the model takes its mass and permittivity from the study in r²SCAN. HSE06 often makes so wide a gap too narrow, by a few tenths of an eV or, in the widest, by over 2 eV, so levels may lie further from one edge or both than is given, and one just inside the true gap may be missed.", "The remaining notes are on the crystal's structure and ground state.", "Learned potentials relaxed some other structures of this formula and put them higher, and DFT didn't calculate them, so one may still be lower."]}, "run_times": {"this_property": ["Our DFT code, r²SCAN single point (20 atoms, 36 k-points): 9 s on 4 vCPUs (Intel Xeon 6975P-C).", "Our DFT code, HSE06 single point with band energies (20 atoms, 24 k-points, bands at 5 k-points): 79 s on 16 vCPUs (Intel Xeon).", "Our DFT code, r²SCAN single point with band energies (20 atoms, 90 k-points, bands at 4 k-points): 9 s on 4 vCPUs (AMD EPYC 9R45).", "Our DFT code, r²SCAN DFPT Γ-point phonons, permittivity and Born charges with their ground state (20 atoms, 36 k-points, further k-points of its own for the field's response): 32 s on 16 vCPUs (AMD EPYC).", "pydefect, finite-size charge corrections, 30 runs: 2 to 4 s each on 4 vCPUs, summing to 84 s.", "Its runs, timed or not, include those on the perfect crystal, and the semilocal search for the defect's structures."]}}